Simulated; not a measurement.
{"formula": "AgCl", "space_group": "Fm-3m", "property": "the elastic constants, and the bulk, shear and Young's moduli", "method": {"name": "small strains, starting from the crystal as relaxed in SCAN", "program": "VASP 6.6.1", "run_in": "SCAN", "as_run": ["VASP strained the relaxed crystal, in SCAN."], "in_general": "The cell is strained slightly along each independent direction, its atoms are relaxed, and the elastic constants are read from the stresses, in the ground state's own method and magnetic order. The moduli are Hill's means for a dense polycrystal at 0 K. They say how a perfect crystal gives at first, and nothing of when it yields or breaks. Our DFT code, VASP or ABINIT gives the forces and stresses, and our own scripts fit the constants to them. Outside our DFT code they also relax the atoms, and they correct VASP's stress for its cutoff."}, "notes": ["VASP strained the relaxed crystal, in SCAN."], "values": {"bulk_modulus_in_GPa": 53, "shear_modulus_in_GPa": 9, "Young's_modulus_in_GPa": 24}, "structure": {"cell": {"a": 5.528}, "sites": [["Ag", "4a", 0, 0, 0], ["Cl", "4b", 0.5, 0.5, 0.5]], "relaxed_in": "SCAN", "starting_structure": "a measured one from the Crystallography Open Database"}, "notes_on_the_results": {"notes": ["Elastic constants in GPa (atoms relaxed under strains of about 1%): C₁₁ = 74.1, C₁₂ = 42.8, C₄₄ = 5.6.", "A polycrystal, by Hill's mean: bulk modulus 53.3 GPa, shear modulus 8.6 GPa, Young's modulus 24.4 GPa, Poisson's ratio 0.42."]}, "run_times": {"this_calculation": ["The learned potential PET-OMat, finite-difference Hessian to precondition DFT's relaxation, 2 runs (2 atoms): 1 s each on 4 vCPUs (AMD EPYC).", "VASP, SCAN relaxation in a fixed cell for the elastic constants, 2 runs (2 atoms, 432 k-points, 1 step): 59 to 60 s each on 4 vCPUs (AMD EPYC).", "Together these used 8.1 vCPU-minutes."]}}